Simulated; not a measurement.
{"formula": "BaRh2Ge4S6", "space_group": "Pbca", "property": "point defect", "of": {"defect": "Ge vacancy", "site": ["Ge", "8c", 0.0815, 0.6234, 0.9187]}, "method": {"name": "HSE06 supercell at one k-point, with the atoms held where r²SCAN left them after a search in PBEsol, and corrected for its size", "program": "VASP 6.6.1, with our DFT code for the band gap and the permittivities, and pydefect 0.10.1 for the correction"}, "notes": ["The remaining notes are on the crystal's structure and ground state.", "The gap in r²SCAN is typically 20 to 30% too narrow, by our tests."], "caution": "Some of these results are doubtful; see the notes after them.", "values": {}, "structure": {"cell": {"a": 5.93, "b": 29.333, "c": 5.989}, "sites": [["Ba", "4a", 0, 0, 0], ["Rh", "8c", 0.0126, 0.2005, 0.4953], ["Ge", "8c", 0.0815, 0.6234, 0.9187], ["Ge", "8c", 0.1101, 0.6841, 0.3799], ["S", "8c", 0.0041, 0.5516, 0.0044], ["S", "8c", 0.0119, 0.1135, 0.9625], ["S", "8c", 0.1258, 0.2233, 0.8813]], "relaxed_in": "r²SCAN", "starting_structure": "a measured one from the Crystallography Open Database"}, "ground_state": {"method": "r²SCAN", "program": "our DFT code", "energy_above_hull_meV_per_atom": 13, "magnetic_order": "none"}, "notes_on_the_results": {"notes": ["Charges from +2 to −2 were calculated, in a supercell of 104 atoms whose images lie 8.4 Å apart. There, at one mean-value k-point, away from Γ, VASP relaxed 15 defect structures with PBEsol, and then, with r²SCAN, the best at each charge that the defect held. A relaxation stops, often at its first step in the second functional, once it is predicted to gain under 4 meV more in the first or 8 meV in the second, and that gain is counted. One that runs out of steps may have up to 50 meV left. The size correction (after Kumagai and Oba) uses a static permittivity of 16.2 to 18.6 by axis. Of two sites it is on the one that is lowest at a charge of 0, by 1.37 eV in PBEsol. Its other charges were started only there, and on another site its levels may differ.", "VASP then ran HSE06 on five of the defect's structures and on the perfect cell, with the atoms held. Those are the states that were stable in r²SCAN or might become so, and the hybrid hasn't tested any other charge. The valence-band top is the perfect cell's highest level, moved by r²SCAN's step from its k-point to the true top, and the gap of 2.1 eV is HSE06's by our DFT code.", "Its levels in HSE06 aren't settled, since not every run finished soundly.", "Counting from the valence-band top, the study from r²SCAN's energies, in the same gap, has (0/−2) at 1.37 eV.", "These further numbers aren't settled. By HSE06's own states, at +1, 0, −1 and −2, (+1/0) lies 0.08 eV above the valence-band top, and (0/−2) lies 0.50 eV below the conduction-band bottom."], "on_the_method": {"known_error": "This sort of defect wasn't checked systematically, but donors' levels deeper than 0.1 eV were 0.3 eV from measured ones on average, and anion vacancies' 0.5 eV."}}, "run_times": {"this_property": ["Our DFT code, r²SCAN single point (52 atoms, 18 k-points): 15 s on 16 vCPUs (AMD EPYC).", "Our DFT code, HSE06 single point with band energies (52 atoms, 9 k-points, bands at 2 k-points): 5.7 min on 32 vCPUs (AMD EPYC).", "Our DFT code, r²SCAN single point with band energies (52 atoms, 25 k-points, bands at 4 k-points): 20 s on 16 vCPUs (AMD EPYC).", "Our DFT code, r²SCAN DFPT Γ-point phonons, permittivity and Born charges with their ground state (52 atoms, 25 k-points, further k-points of its own for the field's response): 12 min on 16 vCPUs (AMD EPYC).", "pydefect, finite-size charge corrections, 18 runs: 2 to 4 s each on 4 vCPUs, summing to 52 s.", "Its runs, timed or not, include those on the perfect crystal, and the semilocal search for the defect's structures."]}}